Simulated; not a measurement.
{"formula": "Ta6VRu5", "space_group": "Cmmm", "property": "plasma frequency and Fermi velocity", "method": {"name": "r²SCAN", "program": "The DFT code and BoltzTraP2 26.3.1", "known_error": "In our tests on 28 metals, its plasma frequencies missed the measured ones by 13% in the median and were mostly too high, most of all in the magnets Fe and FeSn, at 1.7 and 2.6 times the measured."}, "notes": ["BoltzTraP2 interpolated the bands from 3381 irreducible k-points. The sums over the Fermi surface are at 300 K, without spin–orbit coupling. The plasma frequency is Drude's, unscreened. All electrons are taken to have one mean free path λ, which isn't calculated. Correlations that make electrons heavier are left out.", "These are the figures of the magnetic order that is given, and can change much with that order."], "caution": "The crystal's structure or ground state is in some doubt; see the notes after the results.", "structure": {"cell": {"a": 4.425, "b": 13.309, "c": 6.36}, "sites": [["Ta", "4k", 0, 0, 0.2443], ["Ta", "8n", 0, 0.3368, 0.2461], ["V", "2b", 0.5, 0, 0], ["Ru", "2c", 0.5, 0, 0.5], ["Ru", "4i", 0, 0.1694, 0], ["Ru", "4j", 0, 0.168, 0.5]], "relaxed_in": "r²SCAN", "starting_structure": "a calculated one from the Alexandria database"}, "values": {"plasma_frequency_eV": 3.81, "rms_fermi_velocity_1e5_m_per_s": 3.65, "resistivity_times_mean_free_path_1e-16_ohm_m2": 13.8, "lowest_plasma_frequency_eV": 3.08, "highest_plasma_frequency_eV": 4.41, "resistivity_times_mean_free_path_along_best_axis_1e-16_ohm_m2": 10.3, "resistivity_times_mean_free_path_along_worst_axis_1e-16_ohm_m2": 21.0, "spin_polarisation_of_current_percent": 12}, "ground_state": {"method": "r²SCAN", "program": "dft", "energy_above_hull_meV_per_atom": 25, "magnetic_order": "ferromagnetic", "kind_of_order_is_decided_in_this_method": false}, "notes_on_the_results": {"notes": ["The plasma frequency is 4.41 eV along c, 3.82 along a and 3.08 along b, with a root mean square of 3.81.", "The resistivity times λ is 10.3 × 10⁻¹⁶ Ω m² along c, 13.9 along a and 21.0 along b, with a harmonic mean of 13.8.", "The mean plasma frequency is 2.85 eV for the majority spin and 2.53 eV for the minority spin, which add in squares. In these sums the two spins have 0.40 and 0.25 states per eV and atom, with root-mean-square velocities of 3.47 and 3.91 × 10⁵ m/s. With one relaxation time, the current's spin polarisation is 12%, in favour of the majority spin.", "The remaining notes are on the crystal's structure and ground state.", "The magnetic order is undecided, since the lowest states are too close to rank with confidence. DFT often gives a metal weak moments that the real one lacks, so this one's may not be real."]}, "run_times": {"this_property": ["r²SCAN single point with band energies, 17 runs (12 atoms, 480 k-points, spin-polarised): from 32 s (bands at 83 k-points) to 55 s (bands at 407 k-points) on 16 vCPUs (AMD EPYC), summing to 13 min.", "BoltzTraP2, band interpolation and Boltzmann transport, 4 runs (12 atoms, 22 bands): from 6 s (83 irreducible k-points) to 13 s (1,222 irreducible k-points) on 4 vCPUs (Intel Xeon), summing to 33 s.", "BoltzTraP2, band interpolation and Boltzmann transport (12 atoms, 22 bands, 3,381 irreducible k-points): 47 s on 32 vCPUs (AMD EPYC).", "Together these used 4.0 vCPU-hours."]}}